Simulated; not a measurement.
{"formula": "Y4GaAl12", "space_group": "Im-3m", "property": "Bader charges", "method": {"name": "r²SCAN, with Bader's analysis of the density", "program": "our DFT code", "known_error": "In our tests on over 100 crystals, our DFT code's and VASP's mean charges of an element differed by 0.01 e in the median, and by about 0.3 e at most, in perchlorates, where our DFT code's match a calculation with all the electrons."}, "notes": ["Sites are numbered by element in the order of the structure's list, and are given only where an element's atoms differ by 0.05 e or more.", "A Bader charge is not an oxidation state: in a salt it's usually smaller, and in an alloy it also counts how the atoms share the space.", "Our own script averages the atoms' charges, and gives any maximum of the density on a bond between two like atoms of a non-metal or metalloid to those atoms.", "Electrons between the atoms, as in an electride, count as an atom's unless the density has a maximum there."], "values": {"mean_charges_e": {"Y": 1.41, "Ga": -1.19, "Al": -0.37}, "charges_of_unlike_sites_e": {"Al1": -0.21, "Al2": -0.53}, "mean_basin_volumes_Å3": {"Y": 16.5, "Ga": 26.3, "Al": 19.9}}, "structure": {"cell": {"a": 8.713}, "sites": [["Y", "8c", 0.25, 0.25, 0.25], ["Ga", "2a", 0, 0, 0], ["Al", "12d", 0.25, 0, 0.5], ["Al", "12e", 0.3125, 0, 0]], "relaxed_in": "r²SCAN", "starting_structure": "a calculated one from the Alexandria database"}, "ground_state": {"method": "r²SCAN", "program": "our DFT code", "energy_above_hull_meV_per_atom": 75, "magnetic_order": "none"}, "run_times": {"this_property": ["Our DFT code, r²SCAN single point with Bader charges (17 atoms, 7×7×7 k-mesh): 29 s on 4 vCPUs (AMD EPYC)."]}}